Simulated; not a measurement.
{"formula": "Au4Sn3Bi", "space_group": "Cmmm", "property": "electric field gradients and quadrupole couplings", "method": {"name": "r²SCAN", "program": "dft", "known_error": "In our tests on 74 crystals, 83 quadrupole couplings of various elements lay typically 10% from the measured ones, and within 25% four times in five, though small ones can be far off."}, "notes": ["Spin–orbit coupling is left out, which can move the gradients at and beside Au, Sn and Bi. In our tests it moved some heavy elements' by next to nothing, and Bi's in Bi₂Se₃ by over half."], "caution": "Some of these results are doubtful; see the notes after them.", "structure": {"cell": {"a": 8.017, "b": 11.482, "c": 4.109}, "sites": [["Au", "4g", 0.2625, 0, 0], ["Au", "4j", 0, 0.256, 0.5], ["Sn", "2c", 0.5, 0, 0.5], ["Sn", "4e", 0.25, 0.25, 0], ["Bi", "2d", 0, 0, 0.5]], "relaxed_in": "r²SCAN", "starting_structure": "a calculated one from the Alexandria database"}, "values": {"sites": null}, "ground_state": {"method": "r²SCAN", "program": "dft", "energy_above_hull_meV_per_atom": 44, "magnetic_order": "none"}, "notes_on_the_results": {"notes": ["The gradients are for atoms at rest. Vzz is the tensor's principal value of largest size, in 10²¹ V/m², and η its asymmetry. C_Q is the size of eQVzz/h, for ²⁰⁹Bi, which has spin 9/2 and Q = −422 mb (arXiv:2503.19488). A site's number counts its element's sites in the structure's order. None is given as a value, since a gradient at Bi didn't settle.", "The gradient at Bi didn't settle, since its Vzz of about +0.84 changes by 1.38 on a coarser mesh of k-points.", "Vzz at other sites: Au1 −2.44 (with η = 0.88, so of unsure sign), Au2 +1.91, Sn1 +2.60 (with η = 0.88, so of unsure sign), Sn2 +2.99.", "At another element's site that isn't called unsure, a coarser mesh of k-points may change the gradient by up to a quarter, or by 0.04 × 10²¹ V/m² where it is small."]}, "run_times": {"this_property": ["r²SCAN single point with electric field gradients, 2 runs (8 atoms, 800 eV cutoff): 33 s (960 k-points) and 63 s (2,000 k-points) on 16 vCPUs (AMD EPYC)."]}}